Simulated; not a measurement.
{"formula": "CsKCo2Br8", "space_group": "P-1", "property": "relaxed structure and formation energy", "method": {"name": "r²SCAN+U+rVV10 (U = 2.3 eV on Co)", "program": "dft", "known_error": "On oxides and halides with a U in our tests, it missed measured formation enthalpies by 0.03 eV per atom and volumes by 2% on average. Its competing phases and elements may have used any of our builds. Put on one zero, their energies agreed within 0.13 meV per atom in nine of ten, but about one magnetic run in fifty ended in another state."}, "notes": ["A learned potential took the relaxation's first steps, and DFT finished it. No distortion of lower symmetry was looked for, except any that an order of spins or orbitals brings, so the crystal may be unstable against one.", "The hull is built from a list of measured and predicted phases of these elements, in the same method. Most of those were relaxed by a learned potential and then loosely by DFT, which in a few left the potential's cell as it was.", "The energies of the metals with a U, and of O₂, F₂ and Cl₂, each have a shift that is fitted to measured formation enthalpies.", "A label such as Br1 counts that element's sites, in the structure's order.", "The formation energy is relative to bcc Cs, bcc K, Co's fitted energy and solid Br₂.", "Our list of phases has no other structure of this formula, so none was compared.", "Its gap is called direct or indirect in the zone of the magnetic cell, which is twice as large as the crystal's primitive cell and folds its bands.", "In our tests on five chlorides and bromides, the gap in r²SCAN with a U was up to 1.5 eV too narrow.", "r²SCAN+U+rVV10 can choose the wrong magnetic order, or give one to a crystal that really has none.", "With a U, an order of the d orbitals can distort a crystal far more than it really does."], "caution": "Some of these results are doubtful; see the notes after them.", "structure": {"cell": {"a": 6.881, "b": 6.968, "c": 10.527, "alpha": 90.04, "beta": 109.04, "gamma": 118.63}, "sites": [["Cs", "1a", 0, 0, 0], ["K", "1g", 0, 0.5, 0.5], ["Co", "2i", 0.4933, 0.7479, 0.2293], ["Br", "2i", 0.1113, 0.166, 0.6866], ["Br", "2i", 0.2619, 0.4374, 0.307], ["Br", "2i", 0.3242, 0.6621, 0.9928], ["Br", "2i", 0.4995, 0.0606, 0.3132]], "relaxed_in": "r²SCAN+U+rVV10 (U = 2.3 eV on Co)", "before_relaxation": {"source": "a calculated one from the Alexandria database", "space_group": "R-3", "cell": {"a": 7.217, "c": 30.958}, "sites": [["Cs", "3a", 0, 0, 0], ["K", "3b", 0, 0, 0.5], ["Co", "6c", 0, 0, 0.255], ["Br", "6c", 0, 0, 0.33], ["Br", "18f", 0.0062, 0.3891, 0.4364]]}}, "values": {"formation_energy_eV_per_atom": -0.92, "energy_above_hull_meV_per_atom": 127, "band_gap_eV": 1.3, "gap_is_direct": false, "least_direct_gap_eV": 1.36, "density_g_per_cm3": 3.75, "volume_Å3_per_atom": 34.27, "magnetic_order": "antiferromagnetic", "kind_of_order_is_decided_in_this_method": true, "net_moment_μB_per_formula_unit": 0.0, "dimensions_of_bonding": 3, "is_polar": false, "nearest_neighbours_Å": {"Co–Br": 2.31, "K–Br": 3.25, "Cs–Br": 3.69}, "neighbours": {"Cs": "12 Br at 3.69 to 4.06 Å [CsBr₁₂ cuboctahedron]", "K": "6 Br (2 at 3.25, 2 at 3.26 and 2 at 3.27 Å) [KBr₆ octahedron, angles 87 to 93°]", "Co": "4 Br (1 at 2.31 and 3 at 2.33 Å) [CoBr₄ tetrahedron, angles 106 to 113°]", "Br1, Br2 and Br4": "1 Co at 2.33 Å, 1 K at 3.25 to 3.27 Å and 1 Cs at 3.69 to 3.75 Å", "Br3": "1 Co at 2.31 Å and 3 Cs (1 at 3.96 and 2 at 4.06 Å)"}, "lowest_mixture_of_other_formulas": [{"formula": "CsCoBr3", "space_group": "P6_3/mmc", "share_of_atoms": 0.417, "formation_energy_eV_per_atom": -1.277, "structure_is_by_analogy": true}, {"formula": "KBr3", "space_group": "Pnma", "share_of_atoms": 0.333, "formation_energy_eV_per_atom": -1.036, "structure_is_by_analogy": true}, {"formula": "CoBr2", "space_group": "P-3m1", "share_of_atoms": 0.25, "formation_energy_eV_per_atom": -0.679, "structure_is_from": "the Materials Project"}], "energy_above_that_mixture_meV_per_atom": 127}, "notes_on_the_results": {"notes": ["The crystal's relaxation began in space group R-3 with 12 atoms in the primitive cell, and didn't keep that symmetry.", "Occupations of the d shells' natural orbitals, out of 1 for each spin, with U = 2.3 eV on Co: Co, majority 1.00 × 5 and minority 1.00, 0.43, 0.41, 0.20, 0.18.", "The electrons with a U may settle in several states, and this is the lowest that a search found in this cell. The orbitals with a U have less symmetry than the starting structure, and the atoms were free to follow."]}, "run_times": {"relaxation_and_ground_state": ["The learned potential PET-OMat, first guess at the structure, which DFT may not use (12 atoms): 12 s on 4 vCPUs (AMD EPYC).", "r²SCAN+U+rVV10 single point (12 atoms, 25 k-points, spin-polarised): 2.0 min on 4 vCPUs (Intel Xeon).", "r²SCAN+U+rVV10 search for the lowest filling of the orbitals, 3 runs (spin-polarised, light settings): from 2.1 min (24 atoms, 4 k-points) to 21 min (12 atoms, 8 k-points) on 4 vCPUs (Intel Xeon), summing to 39 min.", "r²SCAN+U+rVV10 single point, 4 runs (12 atoms): from 19 s (32 k-points, light settings) to 57 s (25 k-points, spin-polarised) on 4 vCPUs (Intel Xeon), summing to 2.9 min.", "r²SCAN+U+rVV10 single point, 25 runs (spin-polarised): from 6 s (12 atoms, 32 k-points, light settings) to 72 s (24 atoms, 60 k-points) on 16 vCPUs, summing to 12 min.", "r²SCAN+U+rVV10 relaxation, 2 runs (12 atoms, spin-polarised, 8 steps): 33 s (25 k-points) and 69 s (60 k-points) on 16 vCPUs (Intel Xeon).", "r²SCAN+U+rVV10 single point with band energies, 3 runs (24 atoms, 60 k-points, spin-polarised): from 81 s (bands at 15 k-points) to 2.5 min (bands at 61 k-points) on 16 vCPUs (Intel Xeon), summing to 5.7 min.", "Together these used 8.1 vCPU-hours."]}}